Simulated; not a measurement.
{"formula": "CuNbO3", "space_group": "C2/m", "property": "point defect", "of": {"defect": "Nb on Cu's site", "site": ["Cu", "4g", 0, 0.1536, 0]}, "method": {"name": "DD-RSH-CAM supercell at one k-point, with the atoms held where r²SCAN left them after a search in PBEsol, and corrected for its size", "program": "VASP 6.6.1, with our DFT code for the band gap and the permittivities, and pydefect 0.10.1 for the correction", "known_error": "This sort of defect wasn't checked systematically, but donors' levels deeper than 0.1 eV were 0.4 eV from measured ones on average, and anion vacancies' 0.2 eV."}, "notes": ["The remaining notes are on the crystal's structure and ground state.", "r²SCAN binds monovalent Cu in oxides too weakly against divalent Cu and the metal, by about 0.1 eV for each Cu atom in our test against measurement. So it makes Cu₂O unstable against CuO and Cu, though the real one is stable.", "r²SCAN puts Cu's and Ag's filled d levels too high, so such a compound's gap is typically 0.8 to 1.5 eV too narrow, and can close."], "caution": "Some of these results are doubtful; see the notes after them.", "structure": {"cell": {"a": 9.545, "b": 8.549, "c": 6.746, "beta": 90.47}, "sites": [["Cu", "4g", 0, 0.1536, 0], ["Cu", "4i", 0.2184, 0, 0.2057], ["Nb", "4h", 0, 0.2015, 0.5], ["Nb", "4i", 0.2519, 0, 0.7297], ["O", "4i", 0.1287, 0, 0.4435], ["O", "4i", 0.3161, 0, 0.9803], ["O", "8j", 0.0956, 0.1636, 0.761], ["O", "8j", 0.131, 0.3381, 0.3913]], "relaxed_in": "r²SCAN", "starting_structure": "a measured one from the Crystallography Open Database"}, "values": {"stable_charges": null, "transition_levels": null}, "ground_state": {"method": "r²SCAN", "program": "our DFT code", "energy_above_hull_meV_per_atom": 32, "magnetic_order": "none"}, "notes_on_the_results": {"notes": ["Charges from +4 to 0 were calculated, in a supercell of 80 atoms whose images lie 10.9 Å apart. There, at one mean-value k-point, away from Γ, VASP relaxed 18 defect structures with PBEsol, and then, with r²SCAN, the best at each charge that the defect held. A relaxation stops, often at its first step in the second functional, once it is predicted to gain under 4 meV more in the first or 8 meV in the second, and that gain is counted. One that runs out of steps may have up to 50 meV left. The size correction (after Kumagai and Oba) uses a static permittivity of 10 to 26 by axis. Of two sites it is on the one that is lowest at a charge of +4, by 0.37 eV in PBEsol. Its other charges were started only there, and on another site its levels may differ.", "VASP then ran DD-RSH-CAM on five of the defect's structures and on the perfect cell, with the atoms held. Those are the states that were stable in r²SCAN or might become so, and the hybrid hasn't tested any other charge. The valence-band top is the perfect cell's highest level, moved by r²SCAN's step from its k-point to the true top, and the gap of 3.1 eV is DD-RSH-CAM's by our DFT code. DD-RSH-CAM's share of exact exchange falls from 100% at short range to 17% at long range, which is the inverse of the crystal's electronic permittivity, and is half way between at 0.4 Å. Where a band edge is made of d levels whose shell isn't full, DD-RSH-CAM's gap can be far too wide: by 1 to 3 eV in the monoxides from MnO to NiO (Liu et al., 2020, J. Phys.: Condens. Matter 32, 015502). In our tests it is 0.7 eV too wide in TiO₂, whose shell is empty, and in LiCoO₂, whose cobalt has no moment, it is 6.5 eV where HSE06 gives 4.2. In our tests DD-RSH-CAM gives Cu₂O its measured gap, but makes those of CuCl, CuBr and CuI 0.5 to 0.8 eV too wide.", "Its levels in DD-RSH-CAM aren't settled, since at a charge of 0 a carrier has a wide orbital, which in so small a cell gains up to 0.3 eV too much by exchange with itself.", "Counting from the valence-band top, the study from r²SCAN's energies, in HSE06's gap of 2.2 eV, has (+4/+3) at 0.42 eV; (+3/+2) at 1.48 eV; (+2/+1) not settled; (+1/0) not settled. That puts (+4/+3) 1.79 eV and (+3/+2) 0.73 eV below HSE06's conduction-band bottom. Not all of that study's levels are settled.", "These further numbers aren't settled. By DD-RSH-CAM's own states, at +4, +3, +2, +1 and 0, (+4/+3) lies 0.52 eV above the valence-band top, (+3/+2) lies 1.23 eV below the conduction-band bottom and (+2/0) lies 0.36 eV below the conduction-band bottom. The energy of so spread an electron depends on the cell. At its one k-point, the perfect crystal's lowest empty level lies 0.00 eV above the conduction-band bottom, and the electron gains up to 0.30 eV by exchange with itself."]}, "run_times": {"this_property": ["Our DFT code, r²SCAN DFPT permittivity and Born charges with their ground state (20 atoms, 96 k-points, further k-points of its own for the field's response): 58 s on 16 vCPUs (AMD EPYC).", "Our DFT code, RPA@r²SCAN dielectric matrix at one q-point with its ground state (20 atoms, 2 k-points, 1,148 empty bands, 150 eV screening cutoff): 30 s on 16 vCPUs (AMD EPYC).", "Our DFT code, DD-RSH-CAM single point (20 atoms, 75 k-points): 4.1 min on 16 vCPUs (AMD EPYC).", "Our DFT code, DD-RSH-CAM's screened stand-in single point with band energies (20 atoms, 75 k-points, bands at 5 k-points): 6.2 min on 16 vCPUs (AMD EPYC).", "Our DFT code, r²SCAN single point (20 atoms, 36 k-points): 9 s on 4 vCPUs (AMD EPYC).", "Our DFT code, HSE06 single point with band energies (20 atoms, 75 k-points, bands at 5 k-points): 4.6 min on 16 vCPUs (AMD EPYC).", "Our DFT code, r²SCAN single point with band energies (20 atoms, 72 k-points, bands at 4 k-points): 12 s on 4 vCPUs (AMD EPYC).", "Our DFT code, r²SCAN DFPT Γ-point phonons, permittivity and Born charges with their ground state (20 atoms, 96 k-points, further k-points of its own for the field's response): 1.8 min on 16 vCPUs (AMD EPYC).", "pydefect, finite-size charge corrections, 22 runs: 2 to 3 s each on 4 vCPUs (AMD EPYC), summing to 56 s.", "Its runs, timed or not, include those on the perfect crystal, and the semilocal search for the defect's structures."]}}